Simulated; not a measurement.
{"title": "On Cu(111) with an adatom, one Cu atom takes 2 tfac", "sort": "ligands on a metal's adatom", "process": "A model of a step in thermal atomic layer etching. Materials and reagents are varied systematically, so this pair needn't be a known or workable etch.", "surface": "Cu(111) with an adatom. The reacting atom is the added Cu. It starts with 3 Cu as neighbours.", "notation": "Each energy is that of its equation's right side less the left, so it's negative where energy is released. What isn't in square brackets is a gas. tfac is trifluoroacetylacetonate.", "series": [{"series": "On metals with an adatom, a metal atom takes 2 tfac", "what_changes": "the surface", "here": "Cu(111) with an adatom"}, {"series": "On a face-centred cubic metal's (111) face with an adatom, a metal atom takes 2 tfac", "what_changes": "the metal", "here": "Cu"}, {"series": "On Cu(111) with an adatom, one Cu atom takes 2 of an anionic ligand", "what_changes": "the ligand", "here": "tfac"}, {"series": "On Cu(111) with an adatom, one Cu atom takes one tfac after another", "what_changes": "their number", "here": 2}], "method": {"slab": "The slab was cut from the crystal at r²SCAN+rVV10's lattice, with 3 atomic layers, of which the lowest is held at the bulk's places. One further atom sits where the crystal would go on. For this record DFT relaxed all but the 25 held atoms of the slab's 76 (Cu₇₆), in a periodic cell of 12.59 by 12.59 Å at 60° (1.37 nm²) that is 25 Å high.", "dft": "Plane-wave PAW DFT in our DFT code, with a cutoff of 570 eV (around which the plane waves fade out), a 3×3 mesh of k-points centred on Γ, Gaussian smearing of 0.1 eV and a dipole correction. Each gas is one molecule in a box, at the same cutoff. Structures were converged on r²SCAN+rVV10's own forces, to 0.03 eV/Å unless a doubt says otherwise, by our optimiser, in which a learned potential only chooses the next point. Each energy is then a single point with a search for lower electronic states, magnetic ones included. The values in rev-vdW-DF2 and RPBE are such single points on r²SCAN+rVV10's structures, and not those methods' own minima or saddles. RPBE has no dispersion term, so can put a state that dispersion binds, as it does a large adsorbed molecule, far too high.", "search": "Each changed surface was searched with the potential PET-MAD-S 1.6, learned from r²SCAN without spin, with D3(BJ) added, in 144 relaxations from random starts, short hot dynamics and ligands placed anew. The lowest forms were then annealed and ranked again by a second learned potential, for further starts. Only forms in which every ligand is whole and bonded to the reacting atom, and no other metal atom has moved by over 1.6 Å, were counted. Each ligand also had to be no more than 0.3 Å further from the adatom than from the terrace. More starts were then made from these states' forms and their relatives' (with other ligands, or more or fewer, on this slab or a like one), and most were first relaxed and ranked with a second learned potential. Such a start led DFT to the given form of [the surface with 2 tfac on its Cu atom]. This record's counts and times leave out that ranking, and the starts that weren't kept. Molecules' shapes and spins were searched with the learned potential OrbMol-v2. DFT relaxed the lowest one or few of each, and its own lowest is given. A lower form may exist.", "crystal": "The bulk crystal is Cu in the space group Fm-3m, relaxed in r²SCAN+rVV10, with a 22×22×22 mesh of k-points."}, "known_errors": ["This sort of step hasn't been checked against measurements on surfaces.", "A search with twice the effort and another seed led DFT to a form of one of the changed surfaces over 0.1 eV lower in 11 of 46 repeated cases (by up to 1.33 eV). Those repeats were made without any deeper search. On halides, slabs with 1.5 to 2.1 times the atoms changed 12 cases' energies by 0.076 eV on average (2.1% of their mean size), and by at most 0.22. VASP, on the same structures and where it found the same total moments, changed 26 cases' energies by 0.035 eV on average (1.3% of their mean size), and by at most 0.18. A finer k-mesh changed 24 cases' energies by 0.007 eV on average (0.2% of their mean size), and by at most 0.08.", "Molecules and crystals passed our check of the changes between like cases, against measured or tabulated enthalpies, which include the vibrations that these energies lack. r²SCAN+rVV10's mean errors, with their shares of the enthalpies' mean size, were 0.17 eV (5%) for 19 sublimations of halides, 0.10 eV (9%) for 13 gaseous dimers and adducts, 0.31 eV (33%) for 9 gas reactions that each exchange two to four F for Cl (half of it from InF₃ alone) and 0.33 eV (35%) for 4 reactions that form gaseous acetylacetonates. In the first two groups its values mostly lie above the enthalpies. On r²SCAN+rVV10's structures the four shares were 4, 8, 50 and 52% in HSE06-D3(BJ); 11, 10, 39 and 46% in rev-vdW-DF2; 43, 42, 41 and 53% in RPBE; 4, 5, 35 and 24% in ωB97M-V.", "Energies are electronic ones, extrapolated to no smearing, with no zero-point, thermal or entropy terms and no spin–orbit coupling. They hold for this slab and coverage, and the slab's size wasn't varied for this case.", "These are differences between minima. No barrier was calculated, nor any decomposition of the ligands, and each gas is the one written molecule, though some would condense or form larger ones."], "doubts": ["Some of these results are doubtful; see the notes after them."], "values": [{"quantity": "energy to take up the last ligand from its acid", "definition": "[the surface with 1 tfac on its Cu atom] + Htfac → [the surface with 2 tfac on its Cu atom] + 0.5 H₂", "eV": {"r²SCAN+rVV10": -0.79, "rev-vdW-DF2": -0.29, "RPBE": 1.32}, "agreement": "The 2 methods with dispersion agree on the sign, and span 0.50 eV, or 63% of r²SCAN+rVV10's value. RPBE, without dispersion, has the opposite sign to r²SCAN+rVV10."}, {"quantity": "energy for the atom to leave with its ligands", "definition": "[the surface with 2 tfac on its Cu atom] → [the surface without its Cu atom] + Cu(tfac)₂", "eV": {"r²SCAN+rVV10": 2.01, "rev-vdW-DF2": 1.5, "RPBE": -0.88}, "agreement": "The 2 methods with dispersion agree on the sign, and span 0.51 eV, or 25% of r²SCAN+rVV10's value. RPBE, without dispersion, has the opposite sign to r²SCAN+rVV10."}, {"quantity": "energy of the whole removal from this site", "definition": "[the starting surface] + 2 Htfac → [the surface without its Cu atom] + Cu(tfac)₂ + H₂", "eV": {"r²SCAN+rVV10": 0.0, "rev-vdW-DF2": 0.38, "RPBE": 0.43}, "agreement": "The 2 methods with dispersion span 0.38 eV."}, {"quantity": "energy of the whole removal from the bulk crystal", "definition": "[one Cu atom's share of the bulk crystal] + 2 Htfac → Cu(tfac)₂ + H₂", "eV": {"r²SCAN+rVV10": 0.96, "rev-vdW-DF2": 1.2, "RPBE": 1.14}, "agreement": "The 2 methods with dispersion agree on the sign, and span 0.24 eV, or 25% of r²SCAN+rVV10's value. RPBE, without dispersion, has the same sign as r²SCAN+rVV10."}], "states": {"about": "All of these are r²SCAN+rVV10's, unless a key names another method. An atom's number is its place in the cell, and a bonded neighbour is any atom within about 1.3 times the sum of the covalent radii. Atoms' moments are Hirshfeld's. Where a molecule has no bound empty level, its LUMO is a state of its box. A d band's centre is taken from 10 eV below the Fermi level to 5 eV above. The dipole is the whole cell's, and is positive where its positive end is on top. Numbers differ from state to state. Positions are those of the reacting atom, its ligands and their bonded neighbours, or of the atoms around a vacancy, with the vacuum along +z.", "each": [{"state": "the starting surface", "formula": "Cu₇₆", "bonded_neighbours_Å": {"Cu76": "Cu64 2.35, Cu68 2.35, Cu63 2.36"}, "bonds_that_tie_it_to_the_surface_Å": {"Cu76": [2.35, 2.35, 2.36]}, "bader_charges_e": {"Cu76": 0.03}, "work_function_eV": 4.63, "d_band_centres_from_the_fermi_level_eV": {"Cu76": -1.97}, "dipole_e_Å": 0.21, "positions_Å": "Cu63 7.53 4.35 10.07; Cu64 10.09 4.35 10.07; Cu68 8.81 6.57 10.07; Cu76 8.82 5.09 11.90"}, {"state": "the surface with 1 tfac on its Cu atom", "formula": "Cu₇₆C₅H₄O₂F₃", "other_starts_relaxed_by_dft_lie_higher_by_eV": [0.01, 0.03, 0.17], "bonded_neighbours_Å": {"Cu76": "O77 1.91, O86 2.10, Cu67 2.37, Cu63 2.37, Cu62 2.45"}, "bonds_that_tie_it_to_the_surface_Å": {"Cu76": [2.37, 2.37, 2.45]}, "ligands'_bonds_to_metal_atoms_Å": ["tfac: O77–Cu76 1.91, O86–Cu68 2.08, O86–Cu76 2.10"], "rise_from_its_starting_place_Å": 0.01, "bader_charges_e": {"Cu76": 0.47, "O77": -1.18, "O86": -1.22, "sum over the ligands": -0.72}, "work_function_eV": 4.96, "d_band_centres_from_the_fermi_level_eV": {"Cu76": -1.95}, "dipole_e_Å": -0.1}, {"state": "the surface with 2 tfac on its Cu atom", "formula": "Cu₇₆C₁₀H₈O₄F₆", "other_starts_relaxed_by_dft_lie_higher_by_eV": [0.13, 0.13, 0.15], "bonded_neighbours_Å": {"Cu76": "O100 1.99, O91 2.02, O86 2.03, Cu64 2.43, Cu63 2.43, Cu68 2.44"}, "bonds_that_tie_it_to_the_surface_Å": {"Cu76": [2.43, 2.43, 2.44]}, "ligands'_bonds_to_metal_atoms_Å": ["tfac: O77–Cu66 2.10, O77–Cu71 2.18, O86–Cu76 2.03", "tfac: O91–Cu76 2.02, O100–Cu76 1.99"], "rise_from_its_starting_place_Å": 0.05, "bader_charges_e": {"Cu76": 0.66, "O77": -1.23, "O86": -1.21, "O91": -1.2, "O100": -1.21, "sum over the ligands": -1.57}, "work_function_eV": 4.34, "d_band_centres_from_the_fermi_level_eV": {"Cu76": -1.96}, "dipole_e_Å": 0.41, "positions_Å": "Cu63 7.54 4.32 10.02; Cu64 10.09 4.34 10.02; Cu66 3.72 6.51 10.11; Cu68 8.85 6.57 10.02; Cu71 5.04 8.77 10.11; Cu76 8.81 5.08 11.95; O77 4.78 7.34 11.72; C78 4.66 7.41 13.00; C79 3.29 7.89 13.48; F80 2.38 6.91 13.28; F81 3.25 8.22 14.77; F82 2.87 8.96 12.78; C83 5.59 7.05 13.95; C84 6.85 6.46 13.65; C85 7.73 6.03 14.78; O86 7.23 6.24 12.47; H87 5.33 7.20 14.99; H88 8.76 6.33 14.56; H89 7.42 6.43 15.73; H90 7.73 4.94 14.83; O91 8.52 3.34 12.94; C92 9.52 2.72 13.40; C93 9.18 1.31 13.91; F94 8.67 1.39 15.16; F95 8.25 0.72 13.14; F96 10.24 0.49 13.96; C97 10.83 3.15 13.56; C98 11.28 4.47 13.32; C99 12.69 4.83 13.65; O100 10.58 5.40 12.81; H101 11.54 2.45 13.97; H102 13.26 4.90 12.72; H103 12.73 5.81 14.12; H104 13.18 4.09 14.29"}, {"state": "Htfac", "formula": "C₅H₅O₂F₃", "bonded_neighbours_Å": {"H1": "O11 1.02"}, "bader_charges_e": {"H1": 0.65, "O11": -1.19}}, {"state": "H₂", "formula": "H₂", "bonded_neighbours_Å": {"H1": "H2 0.74"}, "bader_charges_e": {"H1": 0.0, "H2": 0.0}}, {"state": "the surface without its Cu atom", "formula": "Cu₇₅", "work_function_eV": 4.79, "dipole_e_Å": 0.0}, {"state": "Cu(tfac)₂", "formula": "CuC₁₀H₈O₄F₆", "bonded_neighbours_Å": {"Cu1": "O11 1.90, O25 1.90, O16 1.91, O2 1.91"}, "bader_charges_e": {"Cu1": 1.22, "O2": -1.16, "O11": -1.17, "O16": -1.16, "O25": -1.17}, "moments_muB": {"molecule": 1.0, "Cu1": 0.62}, "homo_lumo_gap_eV": {"r²SCAN+rVV10": 1.89}, "positions_Å": "Cu1 9.52 11.01 9.52; O2 10.53 9.88 8.36; C3 10.54 8.61 8.42; C4 11.43 7.98 7.35; F5 11.46 6.64 7.42; F6 10.99 8.31 6.13; F7 12.69 8.43 7.47; C8 9.86 7.79 9.31; C9 9.02 8.31 10.31; C10 8.31 7.37 11.24; O11 8.80 9.54 10.50; H12 9.99 6.73 9.23; H13 7.23 7.47 11.08; H14 8.50 7.67 12.27; H15 8.60 6.34 11.09; O16 8.50 12.13 10.67; C17 8.48 13.40 10.59; C18 7.56 14.03 11.65; F19 7.51 15.37 11.56; F20 6.31 13.57 11.51; F21 7.98 13.71 12.88; C22 9.16 14.22 9.71; C23 10.02 13.70 8.73; C24 10.76 14.64 7.82; O25 10.25 12.47 8.55; H26 9.03 15.29 9.78; H27 10.66 14.30 6.79; H28 11.82 14.60 8.06; H29 10.41 15.66 7.91"}]}, "notes_on_the_results": {"doubts": ["In the surface with 2 tfac on its Cu atom the ligands come within 2.6 Å of their periodic images, so its energy is that of a crowded layer."]}, "run_times": ["r²SCAN+rVV10 relaxation in our DFT code, with the learned potential PET-MAD choosing the steps, 10 runs (75 to 104 atoms): 190 to 818 s each on 16 vCPUs (AMD EPYC, AMD EPYC 9755, Intel Xeon).", "r²SCAN+rVV10 single point in our DFT code, with a search for lower electronic states, 10 runs (75 to 104 atoms): 963 to 2,580 s each on 16 vCPUs (AMD EPYC, AMD EPYC 9755, Intel Xeon).", "rev-vdW-DF2 single point in our DFT code, with a search for lower electronic states, 4 runs (75 to 104 atoms): 453 to 1,552 s each on 16 vCPUs (AMD EPYC, AMD EPYC 9755, Intel Xeon).", "RPBE single point in our DFT code, with a search for lower electronic states, 4 runs (75 to 104 atoms): 317 to 1,021 s each on 16 vCPUs (AMD EPYC, AMD EPYC 9755, Intel Xeon).", "search for low forms with the learned potential PET-MAD and D3(BJ), 3 runs (75 to 104 atoms): 956 to 1,656 s each on 16 vCPUs (AMD EPYC, Intel Xeon).", "anneals by molecular dynamics, and relaxations with a learned potential, and not DFT, 3 runs (75 to 104 atoms): 91 to 129 s each on one shared H100.", "search for a molecule's low forms with the learned potential OrbMol-v2, 3 runs (2 to 29 atoms): 16 to 322 s each on 8 vCPUs (AMD EPYC).", "r²SCAN+rVV10 relaxation of a molecule in our DFT code, with the learned potential OrbMol-v2 choosing the steps, 3 runs (2 to 29 atoms): 10 to 281 s each on 16 vCPUs (AMD EPYC).", "r²SCAN+rVV10 single point of a molecule in our DFT code, with a search for lower electronic states, 2 runs (15 to 29 atoms): 43 to 137 s each on 16 vCPUs (AMD EPYC).", "rev-vdW-DF2 single point of a molecule in our DFT code, with a search for lower electronic states, 2 runs (15 to 29 atoms): 20 to 112 s each on 16 vCPUs (AMD EPYC).", "RPBE single point of a molecule in our DFT code, with a search for lower electronic states, 2 runs (15 to 29 atoms): 10 to 55 s each on 16 vCPUs (AMD EPYC).", "r²SCAN+rVV10 single point of a molecule in our DFT code, with a search for lower electronic states (2 atoms): 37 s on 8 vCPUs (AMD EPYC).", "rev-vdW-DF2 single point of a molecule in our DFT code, with a search for lower electronic states (2 atoms): 16 s on 8 vCPUs (AMD EPYC).", "RPBE single point of a molecule in our DFT code, with a search for lower electronic states (2 atoms): 8 s on 8 vCPUs (AMD EPYC).", "r²SCAN+rVV10 single point of the bulk crystal in our DFT code, with a search for lower electronic states (1 atoms): 5 s on 16 vCPUs (AMD EPYC).", "rev-vdW-DF2 single point of the bulk crystal in our DFT code, with a search for lower electronic states (1 atoms): 6 s on 16 vCPUs (AMD EPYC).", "RPBE single point of the bulk crystal in our DFT code, with a search for lower electronic states (1 atoms): 5 s on 16 vCPUs (AMD EPYC)."]}